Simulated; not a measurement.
{"formula": "Ba2LaSbO6", "space_group": "Fm-3m", "property": "band gap under pressure", "method": {"name": "r²SCAN, from cells of slightly less and more volume with the shape and atoms relaxed, at 0 K", "program": "dft", "known_error": "In our tests of r²SCAN on nine mostly stiff crystals without moments, the gap's dE/d ln V was on average 1.0 eV from the measured one and its dE/dP 7 meV per GPa, though a soft crystal's error per GPa can be many times that."}, "notes": ["The slopes leave out spin–orbit coupling, which can change them.", "The remaining notes are on the crystal's structure and ground state.", "The gap in r²SCAN is typically 20 to 30% too narrow, by our tests."], "caution": "Some of these results are doubtful; see the notes after them.", "structure": {"cell": {"a": 8.667}, "sites": [["Ba", "8c", 0.25, 0.25, 0.25], ["La", "4a", 0, 0, 0], ["Sb", "4b", 0.5, 0.5, 0.5], ["O", "24e", 0.2705, 0, 0]], "relaxed_in": "r²SCAN", "starting_structure": "a calculated one from the Open Quantum Materials Database"}, "values": {"gap_slope_with_pressure_meV_per_GPa": null, "gap_slope_with_log_volume_eV": null, "least_direct_gap_slope_with_log_volume_eV": null, "hydrostatic_bulk_modulus_GPa": 131}, "ground_state": {"method": "r²SCAN", "program": "dft", "energy_above_hull_meV_per_atom": 9, "band_gap_eV": 4.94, "band_gap_with_spin_orbit_eV": 4.94, "magnetic_order": "none"}, "notes_on_the_results": {"notes": ["With 2% less and more volume (steps of 0.02 in ln V), and the shape and atoms relaxed, the pressure changes by +2.74 and −2.50 GPa, which is a bulk modulus of 131 GPa.", "The r²SCAN gap changes by +37 meV when squeezed and by −194 meV when stretched. Those make no single slope. The squeezed side alone gives a dE/d ln V of −1.86 eV and the stretched side −9.69, and neither counts as a result.", "The least direct gap changes by +37 meV when squeezed and by −194 meV when stretched. Those make no single slope. The squeezed side alone gives a dE/d ln V of −1.86 eV and the stretched side −9.69, and neither counts as a result.", "The remaining notes are on the crystal's structure and ground state.", "The crystal lies 9 meV per atom above another structure of this formula, one from the Materials Project in space group R-3."]}, "run_times": {"this_property": ["r²SCAN relaxation in a fixed cell, 3 runs (10 atoms, 6×6×6 k-mesh): from 5 s (1 step) to 7 s (3 steps) on 4 vCPUs (AMD EPYC), summing to 19 s.", "r²SCAN single point with band energies, 3 runs (10 atoms, 4×4×4 k-mesh, bands at 22 k-points): 4 to 5 s each on 4 vCPUs (AMD EPYC), summing to 14 s.", "Together these used 2.2 vCPU-minutes."]}}